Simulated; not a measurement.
{"material": "amorphous SiO₂/largely crystalline HfO₂ with an oxide layer of 50% Lu and 50% Tl", "family": "dipole layers between amorphous silica and largely crystalline hafnia", "design": {"dopant": "Tl", "codopant": "Lu", "share": 50}, "added_cations_1e14_per_cm2": {"Lu": 3.63, "Tl": 3.63}, "method": "Learned potentials made this structure. NEP89 quenched the two films, and PET-MAD relaxed them, and then, with every mass set to 25 u, melted the middle of the stack at 5000 K, held it at 3200 K for 4.5 ps, cooled it to 1400 K in 9 ps and then to 100 K, and relaxed it. r²SCAN at 500 eV (PAW, Γ point, dipole correction) then relaxed it for up to 12 steps, towards 0.12 eV/Å. Atoms tagged 0 stayed where the potentials put them, and those tagged 2 moved as one body. The undoped stacks' and crystalline oxides' values were calculated beforehand in the DFT code, with the same PAW files. A threshold shift is the vacuum step of a blank, which is the same stack with a layer of HfO₂, less this stack's.", "check_against_measurements": "This method missed its check: for six elements, differences between mean shifts were 0.32 V off, where 0.25 was allowed and predicting no change gives 0.44. That supports a large change's direction, and not its size. The other quantities are unchecked. No measured shift was compared for Lu. No measured shift was compared for Tl.", "limits": "There is no silicon channel, gate metal or fixed charge, and the layer was put at the interface by hand. The potentials have no explicit long-range electrostatics. PET-MAD's energies favour large dipoles more than r²SCAN's do, so it probably exaggerates differences between layers. The slab's free faces can set its gap. The melt's height is fixed by an assumed volume for each oxide, which the added thickness mostly repeats.", "note": "This is one small glass. Its step scatters from glass to glass by 0.6 to 1.2 V, depending on the layer, so only the mean of many is a prediction. A state's shares are as the DFT code divides it among the atoms, and another division would give other shares.", "zero_of_the_shifts": "The blank only adds HfO₂ to HfO₂, which should shift nothing, yet its vacuum step lies 0.26 ± 0.05 V from that of the stack with no layer, for an unknown cause. So the zero of these shifts is unsure by about that much, and those from the blank were mostly more negative than the measured ones.", "threshold_shift_of_all_cells_V": {"mean": -0.734, "standard_error": 0.084, "cells": 125, "mean_from_the_stack_with_no_layer": -0.454}, "r2SCAN": {"vacuum_step_hafnia_less_silica_eV": -1.021, "slab_gap_eV": 3.609, "highest_filled_state_shares": {"O": 0.78, "Si": 0.04, "Hf": 0.0, "Lu": 0.0, "Tl": 0.17}, "lowest_empty_state_shares": {"O": 0.39, "Si": 0.0, "Hf": 0.6, "Lu": 0.0, "Tl": 0.02}, "threshold_shift_V": -0.801, "largest_force_left_eV_per_angstrom": 0.253, "dopants": {"Lu": {"effective_coordination_number": 4.64, "oxygen_bond_angstrom": 2.178, "share_of_its_oxygens_on_Si": 0.47, "share_of_its_oxygens_on_Hf": 0.53}, "Tl": {"effective_coordination_number": 2.94, "oxygen_bond_angstrom": 2.624, "share_of_its_oxygens_on_Si": 0.67, "share_of_its_oxygens_on_Hf": 0.33}}, "Si_O_Si_bridges": 43, "oxygens_on_one_Si": 10, "O_O_bonds": 0}, "structure_from_the_learned_potentials": {"cell_angstrom": [10.5, 10.5, 29.0], "elements": "O O Si O O O O O O Si Si Si Si O O Si O Si O O O Si Si O O Si O O Si O O O O Si O Si Si O O Si O O O O O O O O Si O O O Si O O O O Si Si Si Si O Si Si O O O O O Si O O Hf O O Hf O Hf Hf O O O Hf Hf O O Hf O Hf O Hf O O O Hf O Hf O O O O O Hf O O O O O O O O O O O O O O O O Hf O O Hf Hf O O O Hf O O Hf Hf O O O Hf O O Hf Hf O Hf Hf Hf O O Lu Lu O O O Tl O Tl O O Tl Tl Lu Lu", "tags": "1100100101001000111011101110101010011110011010010110010101100001001110102121212121212111222222121111122122221112111121111112112222112222122121221111111111111111", "positions_angstrom": [[8.575, 6.171, 12.281], [4.636, 8.217, 9.933], [0.344, 5.976, 6.186], [9.718, 9.804, 5.375], [4.383, 3.747, 10.806], [4.152, 6.838, 7.873], [7.251, 0.693, 5.259], [8.14, 8.031, 14.022], [0.529, 8.757, 7.494], [8.195, 2.548, 10.749], [0.458, 9.596, 8.866], [3.5, 6.407, 6.446], [4.122, 4.773, 12.098], [6.832, 5.11, 6.736], [0.654, 3.058, 7.918], [5.507, 4.121, 6.605], [6.977, 10.196, 9.735], [8.351, 10.062, 10.61], [8.123, 5.564, 9.133], [6.113, 8.684, 7.879], [1.438, 2.198, 10.445], [5.559, 4.057, 9.671], [7.756, 7.609, 12.528], [4.323, 5.068, 5.99], [0.999, 8.266, 12.712], [1.29, 9.37, 11.632], [5.712, 5.678, 9.899], [5.189, 3.599, 8.113], [0.408, 2.096, 9.177], [5.562, 2.706, 5.733], [5.415, 4.896, 13.018], [8.28, 10.356, 7.463], [8.572, 3.531, 11.965], [6.818, 10.139, 8.146], [4.544, 0.043, 5.343], [1.371, 1.259, 11.772], [1.436, 3.761, 13.528], [6.232, 7.436, 11.939], [9.488, 9.533, 9.58], [5.759, 1.071, 5.896], [3.595, 9.379, 7.494], [3.845, 6.3, 11.55], [6.806, 3.056, 10.1], [9.48, 6.137, 7.116], [0.175, 4.687, 13.022], [8.721, 3.647, 7.467], [3.735, 7.748, 5.484], [1.442, 8.989, 10.028], [0.486, 8.895, 5.86], [9.438, 2.438, 9.727], [8.325, 8.854, 11.654], [1.92, 6.02, 6.664], [4.563, 8.34, 8.298], [8.465, 4.461, 14.415], [1.916, 9.595, 5.415], [2.781, 4.3, 12.87], [0.292, 7.362, 5.29], [5.156, 6.92, 10.803], [9.037, 4.739, 12.915], [8.717, 0.44, 5.991], [3.476, 9.358, 5.865], [0.119, 4.393, 5.708], [10.071, 3.192, 6.702], [4.808, 1.421, 15.476], [9.642, 1.796, 5.99], [0.574, 0.648, 8.49], [1.272, 2.174, 13.085], [0.17, 0.144, 11.683], [4.576, 0.293, 14.333], [8.234, 5.179, 7.604], [8.179, 1.025, 11.368], [5.866, 0.78, 7.492], [6.58, 5.8, 22.214], [10.12, 5.61, 20.045], [4.831, 6.914, 21.923], [4.698, 4.238, 19.62], [6.578, 4.427, 23.686], [3.152, 1.561, 18.472], [1.332, 3.137, 23.314], [6.628, 5.253, 19.759], [3.082, 4.428, 23.685], [6.2, 1.028, 16.285], [8.331, 8.387, 23.31], [6.556, 1.182, 18.234], [1.333, 9.642, 21.727], [10.112, 0.276, 20.078], [8.529, 4.297, 19.588], [1.391, 5.486, 18.049], [3.08, 5.8, 22.212], [3.08, 9.677, 23.686], [10.081, 0.554, 22.21], [10.081, 4.43, 23.687], [3.081, 1.987, 23.741], [6.581, 7.237, 23.739], [1.289, 9.452, 19.524], [1.332, 4.391, 21.73], [6.339, 6.712, 18.047], [6.488, 8.158, 19.762], [3.05, 3.05, 19.898], [6.575, 0.213, 20.074], [1.38, 2.712, 18.056], [8.329, 4.392, 21.731], [8.331, 3.136, 23.314], [4.718, 0.12, 18.228], [10.081, 1.989, 23.738], [3.08, 7.236, 23.736], [4.831, 1.665, 21.924], [10.081, 7.24, 23.738], [1.425, 8.046, 17.937], [1.334, 3.609, 15.115], [1.241, 0.313, 17.967], [8.329, 9.641, 21.726], [4.692, 7.933, 17.923], [0.223, 10.142, 15.107], [8.243, 7.625, 18.079], [4.537, 5.437, 18.078], [8.33, 6.916, 21.922], [3.029, 8.246, 19.909], [3.03, 5.567, 20.109], [10.18, 6.844, 18.105], [2.974, 0.297, 20.074], [7.961, 2.592, 18.69], [9.941, 1.578, 18.459], [6.58, 0.551, 22.213], [5.116, 2.898, 14.941], [10.13, 3.031, 19.882], [10.08, 9.68, 23.68], [1.332, 8.387, 23.31], [4.83, 9.638, 21.729], [1.332, 1.668, 21.923], [8.28, 9.193, 19.575], [1.331, 4.142, 19.57], [4.832, 4.389, 21.728], [6.582, 1.987, 23.74], [6.581, 9.678, 23.685], [4.831, 8.384, 23.312], [10.104, 8.275, 19.672], [8.33, 1.668, 21.922], [3.08, 0.551, 22.214], [2.991, 6.827, 18.468], [1.33, 6.917, 21.921], [4.801, 9.28, 19.652], [10.08, 5.802, 22.214], [4.832, 3.136, 23.312], [10.316, 6.672, 16.007], [9.821, 2.211, 16.484], [10.034, 4.452, 16.009], [1.206, 1.344, 15.853], [8.371, 0.072, 18.089], [2.502, 0.051, 11.884], [6.414, 6.081, 16.229], [8.36, 0.71, 14.68], [9.051, 5.017, 17.797], [10.196, 6.144, 9.925], [3.386, 1.47, 16.369], [5.107, 2.631, 18.526], [5.072, 0.876, 12.048], [4.429, 8.495, 14.91], [6.28, 4.57, 14.832], [10.252, 8.231, 14.531]]}, "structure_after_r2SCAN": {"cell_angstrom": [10.5, 10.5, 29.0], "elements": "O O Si O O O O O O Si Si Si Si O O Si O Si O O O Si Si O O Si O O Si O O O O Si O Si Si O O Si O O O O O O O O Si O O O Si O O O O Si Si Si Si O Si Si O O O O O Si O O Hf O O Hf O Hf Hf O O O Hf Hf O O Hf O Hf O Hf O O O Hf O Hf O O O O O Hf O O O O O O O O O O O O O O O O Hf O O Hf Hf O O O Hf O O Hf Hf O O O Hf O O Hf Hf O Hf Hf Hf O O Lu Lu O O O Tl O Tl O O Tl Tl Lu Lu", "tags": "1100100101001000111011101110101010011110011010010110010101100001001110102121212121212111222222121111122122221112111121111112112222112222122121221111111111111111", "positions_angstrom": [[8.514, 6.204, 12.256], [4.589, 8.2, 9.926], [0.344, 5.976, 6.186], [9.718, 9.804, 5.375], [4.348, 3.699, 10.749], [4.152, 6.838, 7.873], [7.251, 0.693, 5.259], [7.9, 8.049, 13.991], [0.529, 8.757, 7.494], [8.179, 2.554, 10.754], [0.458, 9.596, 8.866], [3.5, 6.407, 6.446], [4.062, 4.697, 12.053], [6.832, 5.11, 6.736], [0.654, 3.058, 7.918], [5.507, 4.121, 6.605], [6.981, 10.189, 9.727], [8.355, 10.061, 10.602], [8.112, 5.56, 9.13], [6.113, 8.684, 7.879], [1.435, 2.164, 10.46], [5.554, 4.041, 9.664], [7.651, 7.612, 12.476], [4.323, 5.068, 5.99], [0.835, 8.234, 12.674], [1.196, 9.348, 11.628], [5.69, 5.659, 9.886], [5.189, 3.599, 8.113], [0.409, 2.096, 9.185], [5.562, 2.706, 5.733], [5.341, 4.75, 12.994], [8.28, 10.356, 7.463], [8.475, 3.533, 11.998], [6.818, 10.139, 8.146], [4.544, 0.043, 5.343], [1.27, 1.235, 11.791], [1.319, 3.775, 13.443], [6.143, 7.409, 11.908], [9.479, 9.512, 9.563], [5.759, 1.071, 5.896], [3.595, 9.379, 7.494], [3.787, 6.228, 11.514], [6.798, 3.041, 10.073], [9.48, 6.137, 7.116], [0.117, 4.719, 12.856], [8.721, 3.647, 7.467], [3.735, 7.748, 5.484], [1.433, 8.987, 10.027], [0.486, 8.895, 5.86], [9.451, 2.471, 9.758], [8.28, 8.839, 11.629], [1.92, 6.02, 6.664], [4.563, 8.34, 8.298], [8.452, 4.57, 14.413], [1.916, 9.595, 5.415], [2.703, 4.198, 12.78], [0.292, 7.362, 5.29], [5.082, 6.882, 10.778], [8.978, 4.771, 12.897], [8.717, 0.44, 5.991], [3.476, 9.358, 5.865], [0.119, 4.393, 5.708], [10.071, 3.192, 6.702], [4.53, 1.756, 15.422], [9.642, 1.796, 5.99], [0.574, 0.648, 8.49], [1.073, 2.169, 13.085], [0.073, 0.123, 11.635], [4.305, 0.983, 14.037], [8.234, 5.179, 7.604], [8.16, 1.026, 11.351], [5.866, 0.78, 7.492], [6.17, 5.862, 22.093], [9.718, 5.682, 19.922], [4.421, 6.975, 21.802], [4.301, 4.327, 19.501], [6.168, 4.489, 23.565], [2.772, 1.648, 18.365], [0.922, 3.198, 23.193], [6.23, 5.323, 19.653], [2.671, 4.489, 23.564], [5.799, 0.948, 16.158], [7.921, 8.448, 23.189], [6.168, 1.259, 18.108], [0.923, 9.703, 21.606], [9.719, 0.362, 19.941], [8.124, 4.36, 19.452], [0.964, 5.537, 17.884], [2.669, 5.862, 22.09], [2.67, 9.739, 23.565], [9.671, 0.615, 22.089], [9.67, 4.491, 23.566], [2.671, 2.048, 23.619], [6.171, 7.298, 23.618], [0.892, 9.539, 19.417], [0.922, 4.453, 21.609], [5.92, 6.826, 17.98], [6.074, 8.247, 19.651], [2.645, 3.131, 19.769], [6.191, 0.296, 19.942], [0.977, 2.854, 17.903], [7.919, 4.453, 21.61], [7.921, 3.198, 23.192], [4.313, 0.215, 18.131], [9.671, 2.05, 23.617], [2.67, 7.298, 23.615], [4.421, 1.726, 21.802], [9.671, 7.301, 23.617], [1.01, 8.132, 17.861], [1.192, 3.696, 15.03], [0.912, 0.421, 17.852], [7.919, 9.703, 21.605], [4.266, 8.039, 17.829], [-0.079, 10.216, 14.978], [7.843, 7.736, 17.998], [4.158, 5.538, 17.968], [7.92, 6.977, 21.801], [2.617, 8.308, 19.807], [2.602, 5.642, 19.97], [9.742, 6.954, 18.033], [2.578, 0.365, 19.965], [7.585, 2.671, 18.513], [9.548, 1.653, 18.313], [6.17, 0.612, 22.092], [5.04, 3.283, 15.463], [9.73, 3.102, 19.743], [9.67, 9.741, 23.558], [0.922, 8.448, 23.189], [4.42, 9.7, 21.608], [0.922, 1.73, 21.802], [7.88, 9.288, 19.465], [0.928, 4.221, 19.456], [4.422, 4.451, 21.607], [6.171, 2.048, 23.618], [6.171, 9.739, 23.564], [4.421, 8.446, 23.191], [9.702, 8.369, 19.594], [7.92, 1.729, 21.801], [2.67, 0.612, 22.093], [2.583, 6.921, 18.346], [0.92, 6.978, 21.8], [4.38, 9.363, 19.537], [9.67, 5.863, 22.093], [4.422, 3.197, 23.191], [10.018, 6.769, 15.962], [9.531, 2.27, 16.326], [10.016, 4.542, 16.114], [0.927, 1.402, 15.718], [7.99, 0.15, 17.954], [2.384, 0.02, 11.952], [6.079, 6.409, 16.116], [8.176, 0.96, 14.589], [8.644, 5.106, 17.681], [10.189, 6.195, 9.936], [3.083, 1.637, 16.277], [4.755, 2.699, 18.492], [4.876, 0.982, 11.786], [5.136, 9.061, 15.005], [6.247, 4.804, 14.846], [10.026, 8.269, 14.449]]}, "run_times": ["melt and quench of 2 cells with the learned potential PET-MAD, 64 runs (160 atoms): 1,968 to 5,215 s each on 4 vCPUs (AMD EPYC, Intel Xeon).", "r²SCAN relaxation, 125 runs (160 atoms): 128 to 1,288 s each on 16 vCPUs (AMD EPYC, Intel Xeon).", "HSE06 single point, 4 runs (160 atoms): 514 to 918 s each on 16 vCPUs (AMD EPYC, Intel Xeon)."]}